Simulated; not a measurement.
{"formula": "Ba3Hf2ZrO9", "space_group": "P-3m1", "property": "band gap", "method": {"name": "HSE06, without phonons or spin–orbit coupling, but for the values that name the coupling", "program": "dft"}, "notes": ["The change that spin–orbit coupling makes to the gap is from HSE06 made self-consistent with it."], "structure": {"cell": {"a": 5.92, "c": 7.251}, "sites": [["Ba", "1a", 0, 0, 0], ["Ba", "2d", "1/3", "2/3", 0.3336], ["Hf", "2d", "1/3", "2/3", 0.8344], ["Zr", "1b", 0, 0, 0.5], ["O", "3e", 0.5, 0, 0], ["O", "6i", 0.1674, 0.8326, 0.6676]], "relaxed_in": "r²SCAN", "starting_structure": "a calculated one from the Alexandria database"}, "values": {"band_gap_eV": 4.99, "gap_type": "indirect", "valence_top_at": "A", "conduction_bottom_at": "Γ", "least_direct_gap_eV": 5.19, "least_direct_gap_at": "Γ", "band_gap_with_spin_orbit_eV": 4.93, "least_direct_gap_with_spin_orbit_eV": 5.06}, "ground_state": {"method": "r²SCAN", "program": "dft", "energy_above_hull_meV_per_atom": 0, "band_gap_eV": 4.01, "band_gap_with_spin_orbit_eV": 3.95, "magnetic_order": "none"}, "notes_on_the_results": {"on_the_method": {"known_error": "In our tests on crystals other than halides to which it gave 4 to 6 eV, HSE06 missed 14 measured band gaps by 0.4 eV on average, nearly always too narrow, and 28 edges of absorption by as much, either way."}}, "run_times": {"this_property": ["HSE06 single point with band energies (15 atoms, 36 k-points, bands at 2 k-points): 22 s on 16 vCPUs (AMD EPYC).", "HSE06 single point (15 atoms, 18 k-points): 10 s on 16 vCPUs (AMD EPYC).", "HSE06+SOC single point (15 atoms, 18 k-points): 56 s on 16 vCPUs (AMD EPYC).", "Together these used 23 vCPU-minutes."]}}